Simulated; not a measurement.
{"formula": "C15H8Co2MoO8", "space_group": "P-1", "property": "Bader charges", "method": {"name": "r²SCAN+rVV10, with Bader's analysis of the density", "program": "our DFT code", "known_error": "In our tests on over 100 crystals, our DFT code's and VASP's mean charges of an element differed by 0.01 e in the median, and by about 0.3 e at most, in perchlorates, where our DFT code's match a calculation with all the electrons."}, "notes": ["Sites are numbered by element in the order of the structure's list, and are given only where an element's atoms differ by 0.05 e or more.", "A Bader charge is not an oxidation state: in a salt it's usually smaller, and in an alloy it also counts how the atoms share the space.", "Our own script averages the atoms' charges, and gives any maximum of the density on a bond between two like atoms of a non-metal or metalloid to those atoms.", "The remaining notes are on the crystal's structure and ground state.", "In a crystal of molecules, the gap in r²SCAN+rVV10 was typically 35 to 45% narrower than by G₀W₀ in our tests."], "structure": {"cell": {"a": 7.744, "b": 8.133, "c": 13.747, "alpha": 101.73, "beta": 95.54, "gamma": 107.35}, "sites": [["Co", "2i", 0.0373, 0.0494, 0.2171], ["Co", "2i", 0.1787, 0.3221, 0.3514], ["Mo", "2i", 0.3766, 0.2658, 0.2094], ["H", "2i", 0.1328, 0.397, 0.0669], ["H", "2i", 0.2056, 0.9484, 0.4129], ["H", "2i", 0.3511, 0.9013, 0.3275], ["H", "2i", 0.315, 0.3872, 0.7604], ["H", "2i", 0.3347, 0.2069, 0.9807], ["H", "2i", 0.3214, 0.6547, 0.9144], ["H", "2i", 0.3497, 0.6463, 0.2252], ["H", "2i", 0.4369, 0.0855, 0.4321], ["C", "2i", 0.0431, 0.8408, 0.1573], ["C", "2i", 0.0372, 0.4229, 0.2944], ["C", "2i", 0.0683, 0.8852, 0.881], ["C", "2i", 0.105, 0.2761, 0.4633], ["C", "2i", 0.1356, 0.0103, 0.7109], ["C", "2i", 0.2601, 0.1207, 0.3128], ["C", "2i", 0.2745, 0.4147, 0.0928], ["C", "2i", 0.3163, 0.0089, 0.3746], ["C", "2i", 0.3677, 0.5113, 0.3993], ["C", "2i", 0.3808, 0.3147, 0.0475], ["C", "2i", 0.3898, 0.5479, 0.1761], ["C", "2i", 0.4267, 0.0445, 0.1538], ["C", "2i", 0.421, 0.6995, 0.683], ["C", "2i", 0.4327, 0.4691, 0.8166], ["C", "2i", 0.4365, 0.6123, 0.8969], ["O", "2i", 0.0509, 0.5106, 0.745], ["O", "2i", 0.0442, 0.7028, 0.1175], ["O", "2i", 0.0635, 0.2541, 0.5386], ["O", "2i", 0.1493, 0.854, 0.9457], ["O", "2i", 0.2529, 0.0509, 0.6665], ["O", "2i", 0.3042, 0.6802, 0.619], ["O", "2i", 0.4653, 0.9204, 0.1224], ["O", "2i", 0.4877, 0.6417, 0.4309]], "relaxed_in": "r²SCAN+rVV10", "starting_structure": "a measured one from the Crystallography Open Database"}, "values": {"mean_charges_e": {"Co": 0.56, "Mo": 1.38, "H": 0.09, "C": 0.43, "O": -1.2}, "charges_of_unlike_sites_e": {"H1": 0.12, "H2": 0.05, "H3": 0.01, "H4": 0.12, "H5": 0.11, "H6": 0.13, "H7": 0.1, "H8": 0.06, "C1": 1.0, "C2": 0.98, "C3": 0.93, "C4": 1.02, "C5": 1.0, "C6": -0.58, "C7": -0.15, "C8": 0.0, "C9": 0.98, "C10": -0.16, "C11": -0.14, "C12": 0.92, "C13": 0.92, "C14": -0.15, "C15": -0.16}, "mean_basin_volumes_Å3": {"Co": 10.5, "Mo": 13.0, "H": 6.4, "C": 10.2, "O": 19.2}}, "ground_state": {"method": "r²SCAN+rVV10", "program": "our DFT code", "energy_above_hull_meV_per_atom": 350, "magnetic_order": "none"}, "notes_on_the_results": {"notes": ["The remaining notes are on the crystal's structure and ground state.", "Its volume ends 6% smaller than in the measured structure from which it began. The calculation leaves out thermal and zero-point expansion."]}, "run_times": {"this_property": ["Our DFT code, r²SCAN+rVV10 single point with Bader charges (68 atoms, 64 k-points): 2.3 min on 16 vCPUs (Intel Xeon)."]}}